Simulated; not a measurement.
{"material": "amorphous P₀.₉Mg₀.₁O₂.₃₅ on GaN", "family": "amorphous insulators on GaN and silicon carbide", "design": {"channel": "GaN", "host": "P", "guest": "Mg", "share": 0.1, "nitrogen": 0}, "what": "one cell of amorphous P₀.₉Mg₀.₁O₂.₃₅", "formula": "Mg3O78P30", "method": "Quenched from the melt with the learned potential PET-MAD, which also gave the vibrations, and relaxed with its cell in r²SCAN (our DFT code). The gap with vibrations is from one snapshot, so its difference from the gap at rest is noisy. A gap is at Γ. It passes over one filled level for every 20 anions, and up to as many empty ones that are spread over fewer than ten atoms. The optical permittivity is from r²SCAN in VASP.", "check_against_measurements": {"summary": "Barriers for holes were compared with 18 photoemission values from three groups, mostly of simple oxides on GaN. A change of insulator within one group's values was 0.63 eV off, against 1.03 eV for predicting no change, but among the metal oxides alone it was hardly better than predicting no change. Barriers for electrons failed the same check (1.6 eV off, no better than no change), and oxynitrides, the interface's own dipole and the other properties are unchecked.", "properties": {"barrier for holes": {"bar": "missed, with an error in a change of 0.63 eV, where 0.5 was allowed and predicting no change gives 1.03", "least_change_taken_as_resolved": "0.65 eV"}}, "failed": {"barrier for electrons": "an error in a change of 1.63 eV, against a bar of 0.50 and 1.60 for predicting no change"}}, "known_limit": "Against 12 measured cases on GaN and SiC, ten of this method's conduction edges were within about 0.8 eV, as often high as low. MgO's was about 3 eV too low, and that of an oxide of Al and Ti 1.5 eV too high. So a change in the barrier for electrons between insulators was no better than predicting none.", "caveats": ["By our own rule, a cell is partly crystallised if its cations' strongest Bragg peak is over half a perfect crystal's. Glassy ones have 0.15 to 0.4 of it, and some lie between.", "The hybrid's gaps of these glasses can miss those of real films by about 2 eV either way. Silica's is 9.9 eV against a measured 8.9 (Afanas'ev and Stesmans, 2000), and MgO's barriers on GaN are 2.3 eV for holes and 0.1 for electrons, against a measured 1.2 and 2.8 (Supardan and colleagues, 2019)."], "quench_ps": 14.4, "partly_crystallised": false, "density_g_cm3": 2.074, "optical_permittivity_zz": 2.073, "gap_ev": {"r2scan": 5.138, "hse06": 6.292, "dielectric_dependent_pbe0": 9.595, "dielectric_dependent_pbe0_with_vibrations": 8.855}, "cations": {"Mg": {"anions_around": 5.0, "median_bond_angstrom": 2.046}, "P": {"anions_around": 4.0, "median_bond_angstrom": 1.574}}, "largest_force_left_ev_angstrom": 0.073, "structure_from_learned_potential": {"lattice_angstrom": [[12.828, 0.0, 0.0], [0.0, 12.828, 0.0], [0.0, 0.0, 12.828]], "sites_fractional": [["O", 0.2686, 0.7649, 0.0046], ["Mg", 0.4627, 0.9839, 0.1675], ["O", 0.1789, 0.2221, 0.9146], ["O", 0.138, 0.5654, 0.3786], ["P", 0.9172, 0.197, 0.3532], ["O", 0.6949, 0.4983, 0.3886], ["P", 0.8092, 0.5359, 0.3471], ["O", 0.6442, 0.6576, 0.4953], ["O", 0.9586, 0.7077, 0.8454], ["P", 0.2946, 0.4337, 0.1155], ["O", 0.809, 0.8179, 0.7824], ["O", 0.954, 0.0965, 0.2839], ["O", 0.7329, 0.735, 0.1168], ["P", 0.4231, 0.1728, 0.8255], ["O", 0.201, 0.3245, 0.3868], ["O", 0.8227, 0.5971, 0.4568], ["O", 0.6311, 0.8123, 0.9759], ["P", 0.6186, 0.8855, 0.5765], ["Mg", 0.0855, 0.5257, 0.5127], ["O", 0.1508, 0.6772, 0.2116], ["O", 0.6487, 0.3325, 0.9539], ["P", 0.5718, 0.0492, 0.9467], ["P", 0.6912, 0.7101, 0.0005], ["O", 0.0792, 0.6349, 0.0244], ["P", 0.2708, 0.2523, 0.9712], ["O", 0.122, 0.9227, 0.2589], ["O", 0.0587, 0.5271, 0.1985], ["O", 0.3367, 0.8991, 0.7597], ["P", 0.0925, 0.9566, 0.1561], ["P", 0.6898, 0.6874, 0.2212], ["O", 0.3531, 0.0753, 0.8458], ["O", 0.7194, 0.8287, 0.6157], ["O", 0.9047, 0.8703, 0.9522], ["O", 0.4406, 0.807, 0.9311], ["O", 0.0325, 0.638, 0.589], ["O", 0.4215, 0.2245, 0.7261], ["O", 0.6814, 0.0597, 0.9728], ["O", 0.1272, 0.1855, 0.5127], ["O", 0.0204, 0.2623, 0.3612], ["P", 0.6665, 0.3415, 0.0651], ["O", 0.9839, 0.2926, 0.1154], ["P", 0.0735, 0.6148, 0.2952], ["P", 0.1921, 0.8526, 0.9703], ["O", 0.8598, 0.1735, 0.4467], ["O", 0.9763, 0.6692, 0.3195], ["O", 0.056, 0.825, 0.5116], ["O", 0.2934, 0.1868, 0.0772], ["P", 0.0775, 0.7219, 0.8071], ["P", 0.0207, 0.7546, 0.5921], ["O", 0.7877, 0.3177, 0.0949], ["O", 0.3222, 0.0378, 0.2003], ["O", 0.4219, 0.6554, 0.0549], ["O", 0.6427, 0.8924, 0.4507], ["P", 0.8724, 0.7877, 0.8829], ["O", 0.6351, 0.4353, 0.1272], ["O", 0.4069, 0.4508, 0.1298], ["O", 0.2378, 0.3781, 0.2083], ["O", 0.2459, 0.9495, 0.9356], ["O", 0.5266, 0.1106, 0.2393], ["O", 0.5563, 0.9495, 0.8629], ["O", 0.5852, 0.9822, 0.6215], ["O", 0.5327, 0.1397, 0.8691], ["O", 0.066, 0.7904, 0.7073], ["P", 0.5264, 0.6957, 0.504], ["O", 0.3813, 0.2494, 0.9209], ["O", 0.2047, 0.1912, 0.2483], ["P", 0.5938, 0.8417, 0.352], ["P", 0.5484, 0.8313, 0.8776], ["P", 0.1244, 0.596, 0.1202], ["O", 0.7922, 0.7046, 0.9338], ["O", 0.8639, 0.9653, 0.6547], ["O", 0.5749, 0.7649, 0.7903], ["O", 0.1777, 0.0307, 0.7606], ["O", 0.7047, 0.4962, 0.5968], ["O", 0.1453, 0.0643, 0.1161], ["P", 0.5837, 0.2094, 0.2362], ["P", 0.8307, 0.8588, 0.6653], ["P", 0.3929, 0.7657, 0.0383], ["O", 0.8529, 0.2578, 0.2653], ["O", 0.0678, 0.3801, 0.5115], ["O", 0.7989, 0.9787, 0.2264], ["O", 0.8856, 0.4593, 0.3174], ["O", 0.1185, 0.81, 0.8863], ["O", 0.6901, 0.7798, 0.3024], ["O", 0.6252, 0.2714, 0.3206], ["O", 0.4078, 0.8432, 0.1221], ["O", 0.5875, 0.6374, 0.2123], ["O", 0.1374, 0.6271, 0.803], ["O", 0.2671, 0.369, 0.016], ["P", 0.8863, 0.0425, 0.1943], ["P", 0.1006, 0.2808, 0.4592], ["Mg", 0.5286, 0.5446, 0.0971], ["P", 0.8802, 0.2577, 0.1432], ["O", 0.3788, 0.2751, 0.304], ["O", 0.6316, 0.6133, 0.9959], ["O", 0.5435, 0.9106, 0.2782], ["O", 0.9747, 0.9798, 0.1322], ["O", 0.5355, 0.7923, 0.5791], ["O", 0.4894, 0.0315, 0.0278], ["P", 0.247, 0.1142, 0.1626], ["P", 0.7116, 0.5539, 0.501], ["O", 0.6077, 0.2396, 0.1215], ["O", 0.2329, 0.5364, 0.0998], ["P", 0.276, 0.9882, 0.7969], ["O", 0.5165, 0.7545, 0.3929], ["P", 0.2673, 0.2905, 0.294], ["O", 0.447, 0.6193, 0.5237], ["O", 0.1191, 0.8762, 0.0648], ["O", 0.895, 0.7665, 0.6182], ["O", 0.7823, 0.6175, 0.2572], ["O", 0.8586, 0.1356, 0.1178]]}, "structure_after_r2scan": {"lattice_angstrom": [[12.332, 0.5, 0.287], [0.5, 12.212, 0.927], [0.287, 0.927, 12.058]], "sites_fractional": [["O", 0.2873, 0.8204, 0.9603], ["Mg", 0.4614, 0.9951, 0.1457], ["O", 0.2257, 0.3964, 0.83], ["O", 0.0809, 0.4804, 0.3895], ["P", 0.9035, 0.1614, 0.3476], ["O", 0.6529, 0.4566, 0.5048], ["P", 0.7673, 0.5044, 0.4589], ["O", 0.5392, 0.6323, 0.5194], ["O", 0.007, 0.6917, 0.8577], ["P", 0.2794, 0.4733, 0.1253], ["O", 0.8433, 0.7662, 0.7576], ["O", 0.9527, 0.0637, 0.2772], ["O", 0.7601, 0.6892, 0.1539], ["P", 0.4534, 0.2312, 0.8013], ["O", 0.1979, 0.2568, 0.3894], ["O", 0.7444, 0.5998, 0.5354], ["O", 0.6637, 0.8117, 0.9998], ["P", 0.6651, 0.8991, 0.5552], ["Mg", 0.0199, 0.4201, 0.5367], ["O", 0.1233, 0.6639, 0.2639], ["O", 0.5372, 0.393, 0.0528], ["P", 0.6294, 0.0894, 0.9279], ["P", 0.7216, 0.6925, 0.0268], ["O", 0.063, 0.7352, 0.0581], ["P", 0.2858, 0.3473, 0.9261], ["O", 0.158, 0.9024, 0.1763], ["O", 0.0039, 0.5618, 0.1976], ["O", 0.4211, 0.9622, 0.701], ["P", 0.095, 0.9686, 0.0898], ["P", 0.6855, 0.6533, 0.2616], ["O", 0.3903, 0.1247, 0.8095], ["O", 0.7756, 0.8252, 0.5679], ["O", 0.9072, 0.8775, 0.9045], ["O", 0.4766, 0.8696, 0.9267], ["O", 0.0392, 0.5338, 0.6288], ["O", 0.4514, 0.3126, 0.7017], ["O", 0.7412, 0.1147, 0.9357], ["O", 0.1203, 0.0717, 0.4794], ["O", 0.0068, 0.2242, 0.3599], ["P", 0.6051, 0.3375, 0.1464], ["O", 0.9232, 0.2515, 0.0534], ["P", 0.0296, 0.586, 0.33], ["P", 0.2055, 0.8984, 0.8883], ["O", 0.8378, 0.1238, 0.4458], ["O", 0.9316, 0.6422, 0.375], ["O", 0.1245, 0.6807, 0.4815], ["O", 0.2143, 0.2624, 0.011], ["P", 0.1294, 0.7012, 0.8106], ["P", 0.0639, 0.6511, 0.5864], ["O", 0.7193, 0.2908, 0.0919], ["O", 0.3278, 0.0812, 0.0727], ["O", 0.4356, 0.6795, 0.0303], ["O", 0.6586, 0.921, 0.4189], ["P", 0.9001, 0.7708, 0.8705], ["O", 0.6229, 0.4127, 0.2279], ["O", 0.3724, 0.5025, 0.1811], ["O", 0.2123, 0.3811, 0.2025], ["O", 0.2481, 0.9989, 0.8216], ["O", 0.4448, 0.0718, 0.2778], ["O", 0.6288, 0.9832, 0.8563], ["O", 0.6504, 0.9968, 0.6074], ["O", 0.5694, 0.188, 0.8425], ["O", 0.122, 0.703, 0.6834], ["P", 0.4871, 0.7557, 0.5294], ["O", 0.3976, 0.2812, 0.9131], ["O", 0.2098, 0.1784, 0.2122], ["P", 0.6091, 0.8537, 0.3375], ["P", 0.5987, 0.8628, 0.8823], ["P", 0.0913, 0.6427, 0.1441], ["O", 0.8314, 0.6865, 0.9573], ["O", 0.9403, 0.9198, 0.6316], ["O", 0.6274, 0.7902, 0.8001], ["O", 0.2785, 0.1314, 0.6369], ["O", 0.6123, 0.5246, 0.7054], ["O", 0.1201, 0.0979, 0.0697], ["P", 0.4848, 0.1753, 0.306], ["P", 0.8851, 0.8202, 0.6339], ["P", 0.405, 0.7992, 0.0213], ["O", 0.8414, 0.2459, 0.2532], ["O", 0.0612, 0.2644, 0.5465], ["O", 0.8339, 0.9029, 0.2525], ["O", 0.8638, 0.4281, 0.4784], ["O", 0.1491, 0.8302, 0.8134], ["O", 0.6904, 0.7446, 0.3395], ["O", 0.521, 0.19, 0.4141], ["O", 0.3994, 0.8563, 0.1206], ["O", 0.5744, 0.6363, 0.2349], ["O", 0.2083, 0.6253, 0.8718], ["O", 0.3108, 0.4271, 0.0143], ["P", 0.8835, 0.0019, 0.2016], ["P", 0.0929, 0.1897, 0.4632], ["Mg", 0.5227, 0.5458, 0.1154], ["P", 0.8287, 0.2269, 0.1256], ["O", 0.3738, 0.2691, 0.2724], ["O", 0.6579, 0.5985, 0.0207], ["O", 0.5911, 0.9076, 0.2238], ["O", 0.9683, 0.9815, 0.1011], ["O", 0.581, 0.8054, 0.5849], ["O", 0.5531, 0.0612, 0.0253], ["P", 0.2275, 0.1492, 0.0878], ["P", 0.6274, 0.5508, 0.5862], ["O", 0.5615, 0.2215, 0.2012], ["O", 0.1892, 0.5664, 0.0958], ["P", 0.3441, 0.0562, 0.716], ["O", 0.5016, 0.8111, 0.4003], ["P", 0.2518, 0.2686, 0.2752], ["O", 0.3784, 0.7615, 0.5767], ["O", 0.1118, 0.9412, 0.9662], ["O", 0.9447, 0.7186, 0.589], ["O", 0.7513, 0.5522, 0.3307], ["O", 0.8012, 0.0984, 0.1481]]}, "run_times": ["r²SCAN and HSE06 on the channel's crystal in our DFT code (4 atoms): 11 s on 16 vCPUs (Intel Xeon).", "melt, quench and vibrations of the glass with PET-MAD, 6 runs (111 atoms): 1,354 to 2,381 s each on 4 vCPUs (AMD EPYC, Intel Xeon).", "r²SCAN relaxation of the glass in our DFT code, 6 runs (111 atoms): 363 to 863 s each on 16 vCPUs (AMD EPYC, Intel Xeon).", "levels of the glass in our DFT code, once with HSE06 and twice with dielectric-dependent PBE0, 6 runs (111 atoms): 276 to 502 s each on 16 vCPUs (AMD EPYC, Intel Xeon).", "melt and quench of the insulator on the channel with PET-MAD, 10 runs (288 atoms): 919 to 1,738 s each on 16 vCPUs (AMD EPYC, Intel Xeon).", "r²SCAN relaxation of the stack in our DFT code, 10 runs (378 atoms): 528 to 1,301 s each on 16 vCPUs (AMD EPYC, Intel Xeon)."]}